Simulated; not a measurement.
{"formula": "CaPd4Zn2", "space_group": "Fmmm", "property": "orbital make-up of the electronic states", "method": {"name": "r²SCAN, with Löwdin's projections of the states", "program": "our DFT code", "known_error": "In our tests on 61 crystals, our DFT code and VASP agreed within 0.05 eV on a centre and 1 point on a share nine times in ten, but another choice of orbitals often changes a share by 10 to 60% of itself, and typically moves a centre by 0.1 eV, or by 0.3 for an early metal's d and 0.7 for a metal's p."}, "notes": ["Our DFT code projects the states on free atoms' orbitals, made orthogonal by Löwdin's method, and our own script averages over energy, so counts and shares are approximate.", "A shell's centre is the mean energy of the middle 80% of its filled states, over all its element's atoms, and its marks are the means around their 10% and 90% points. Its count includes its share of the bonds, so a formally empty shell has one too.", "In our tests against measurement (in arXiv:1505.05245 and arXiv:2007.11150), r²SCAN put the d states of Zn and Cd 1.6 to 3.2 eV too high.", "Energies are from the Fermi level, and states are counted down to −12 eV, or −17 for Zn 3d. A shell may have gaps between its marks, so its centre is a mean and needn't be a level. Weight in a distant band can pull a mark far out, and the centre too.", "Densities of states are of both spins, and are converged to about 5%, except beside narrow peaks and in dips. Those at the Fermi level are averaged over about 0.1 eV, so beside a steep edge they take in its tail.", "The empty d shell of Ca is projected on for the shares, and not for the counts.", "The d shell of Ca is wide enough to take in part of the neighbours' states, so its weight at the Fermi level can be too high."], "caution": "Some of these results are doubtful; see the notes after them.", "structure": {"cell": {"a": 5.396, "b": 8.685, "c": 9.888}, "sites": [["Ca", "4a", 0, 0, 0], ["Pd", "8f", 0.25, 0.25, 0.25], ["Pd", "8h", 0, 0.3164, 0], ["Zn", "8i", 0, 0, 0.3047]], "relaxed_in": "r²SCAN", "starting_structure": "a calculated one from the Alexandria database"}, "values": {"filled_shells": {"Pd 4d": {"electrons_per_atom": 9.6, "centre_eV": -2.68, "lower_mark_eV": -4.3, "upper_mark_eV": -1.2}, "Zn 3d": {"electrons_per_atom": 10.0, "centre_eV": -7.27, "lower_mark_eV": -7.5, "upper_mark_eV": -6.8}}, "states_at_the_fermi_level_per_eV_per_atom": 0.27, "mean_states_per_eV_per_atom_in_ranges_from_the_fermi_level": {"−1.5 to 0 eV": 0.76, "−0.3 to 0 eV": 0.3, "0 to 0.3 eV": 0.27, "0 to 1.5 eV": 0.36}, "shares_at_the_fermi_level_percent": {"Pd 4d": 40, "Ca 3d": 10, "Zn 3d": 1, "the rest": 49}, "states_at_the_fermi_level_per_eV_per_atom_of_its_element": {"Ca 3d": 0.19, "Pd 4d": 0.19, "Zn 3d": 0.007}}, "ground_state": {"method": "r²SCAN", "program": "our DFT code", "energy_above_hull_meV_per_atom": 98, "magnetic_order": "none"}, "notes_on_the_results": {"notes": ["Within 1.5 eV of the Fermi level the density of states, per eV and atom and averaged over about 0.1 eV, is highest (1.84) at the lower end of that range. Within 1.5 eV of the Fermi level it is lowest (0.23) at +0.90 eV.", "The rest of the states lies in shells that aren't named, such as most elements' outer s, or in no orbital, as between the atoms. At the Fermi level it is so large that the named shells are a poor description. Most metals' empty p shells aren't projected on, so their neighbours' counts and shares take in part of that weight."]}, "run_times": {"this_property": ["Our DFT code, r²SCAN single point with density of states, 2 runs (7 atoms, 9×9×9 k-mesh, 16×16×16 k-mesh for the density of states): 24 s each on 16 vCPUs (AMD EPYC).", "Of these, the runs added for the analysis of the shells (methods run: r²SCAN) used 6.4 vCPU-minutes.", "Of these, the runs added for the analysis of the Fermi level (methods run: r²SCAN) used 6.4 vCPU-minutes.", "A calculation may also rest on runs that weren't added for it."]}}